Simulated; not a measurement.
{"formula": "Ni3Mo2O8(TeO3)", "space_group": "C2/m", "property": "Bader charges", "method": {"name": "r²SCAN+U (U = 2.4 eV on Ni and 2.7 eV on Mo), with Bader's analysis of the density", "program": "our DFT code", "known_error": "In our tests on over 100 crystals, our DFT code's and VASP's mean charges of an element differed by 0.01 e in the median, and by about 0.3 e at most, in perchlorates, where our DFT code's match a calculation with all the electrons."}, "notes": ["Sites are numbered by element in the order of the structure's list, and are given only where an element's atoms differ by 0.05 e or more.", "A Bader charge is not an oxidation state: in a salt it's usually smaller, and in an alloy it also counts how the atoms share the space.", "Our own script averages the atoms' charges, and gives any maximum of the density on a bond between two like atoms of a non-metal or metalloid to those atoms.", "The values leave out spin–orbit coupling.", "The remaining notes are on the crystal's structure and ground state.", "In our tests on oxides of divalent Mn or Ni, the gap in r²SCAN with a U was mostly too narrow, by up to 1.8 eV.", "r²SCAN+U can choose the wrong magnetic order, or give one to a crystal that really has none."], "structure": {"cell": {"a": 9.581, "b": 8.772, "c": 10.097, "beta": 103.41}, "sites": [["Ni", "4i", 0.2391, 0, 0.8901], ["Ni", "8j", 0.2379, 0.1755, 0.6322], ["Mo", "4g", 0, 0.2856, 0], ["Mo", "4i", 0.4667, 0, 0.2628], ["Te", "4i", 0.0841, 0, 0.3154], ["O", "4i", 0.1191, 0, 0.692], ["O", "4i", 0.3682, 0, 0.6052], ["O", "4i", 0.3943, 0, 0.0642], ["O", "8j", 0.1157, 0.1633, 0.9429], ["O", "8j", 0.1195, 0.3461, 0.1698], ["O", "8j", 0.1269, 0.3436, 0.6969], ["O", "8j", 0.1349, 0.1657, 0.4325]], "relaxed_in": "r²SCAN+U (U = 2.4 eV on Ni and 2.7 eV on Mo)", "starting_structure": "a measured one from the Crystallography Open Database"}, "values": {"mean_charges_e": {"Ni": 1.41, "Mo": 2.83, "Te": 2.36, "O": -1.11}, "charges_of_unlike_sites_e": {"O1": -1.24, "O2": -1.07, "O3": -1.23, "O4": -0.98, "O5": -1.19, "O6": -0.99, "O7": -1.2}, "mean_basin_volumes_Å3": {"Ni": 8.7, "Mo": 9.1, "Te": 18.9, "O": 13.0}}, "ground_state": {"method": "r²SCAN+U", "program": "our DFT code", "energy_above_hull_meV_per_atom": 0, "magnetic_order": "antiferromagnetic"}, "run_times": {"this_property": ["Our DFT code, r²SCAN+U single point with Bader charges (68 atoms, 60 k-points, spin-polarised): 2.9 min on 16 vCPUs (AMD EPYC)."]}}